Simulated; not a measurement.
{"formula": "La2ScAlO6", "space_group": "P2_1/c", "property": "electric field gradients and quadrupole couplings", "method": {"name": "r²SCAN", "program": "dft", "known_error": "In our tests on 74 crystals, 83 quadrupole couplings of various elements lay typically 10% from the measured ones, and within 25% four times in five, though small ones can be far off."}, "notes": ["The gradients are for atoms at rest. Vzz is the tensor's principal value of largest size. A coupling is the size of eQVzz/h, for the isotope's tabulated quadrupole moment Q (Stone, IAEA, INDC(NDS)-0833, 2021). A site's number counts its element's sites in the structure's order.", "The remaining notes are on the crystal's structure and ground state.", "The gap in r²SCAN is typically 20 to 30% too narrow, by our tests."], "values": {"sites": {"La": {"Vzz_1e21_V_per_m2": -11.1, "asymmetry": 0.16, "isotope": "139La", "quadrupole_coupling_size_MHz": 55.3, "highest_NQR_line_MHz": 11.8}, "Sc": {"Vzz_1e21_V_per_m2": -0.61, "asymmetry": 0.4, "isotope": "45Sc", "quadrupole_coupling_size_MHz": 3.23, "highest_NQR_line_MHz": 0.682}, "Al": {"Vzz_1e21_V_per_m2": -0.23, "asymmetry": 0.57, "Vzz_axis": "at 17° to its shortest bond (to O)", "isotope": "27Al", "quadrupole_coupling_size_MHz": 0.816, "highest_NQR_line_MHz": 0.232}, "O1": {"Vzz_1e21_V_per_m2": -1.32, "asymmetry": 0.06, "isotope": "17O", "quadrupole_coupling_size_MHz": 0.815, "highest_NQR_line_MHz": 0.244}, "O2": {"Vzz_1e21_V_per_m2": -1.18, "asymmetry": 0.54, "isotope": "17O", "quadrupole_coupling_size_MHz": 0.732, "highest_NQR_line_MHz": 0.209}, "O3": {"Vzz_1e21_V_per_m2": -1.19, "asymmetry": 0.73, "isotope": "17O", "quadrupole_coupling_size_MHz": 0.738, "highest_NQR_line_MHz": 0.204}}}, "structure": {"cell": {"a": 5.555, "b": 5.548, "c": 9.593, "beta": 125.12}, "sites": [["La", "4e", 0.257, 0.0227, 0.7509], ["Sc", "2a", 0, 0, 0], ["Al", "2d", 0.5, 0, 0.5], ["O", "4e", 0.1869, 0.0118, 0.2605], ["O", "4e", 0.2743, 0.7136, 0.0391], ["O", "4e", 0.3273, 0.2322, 0.0394]], "relaxed_in": "r²SCAN", "starting_structure": "a calculated one from the Alexandria database"}, "ground_state": {"method": "r²SCAN", "program": "dft", "energy_above_hull_meV_per_atom": 17, "magnetic_order": "none"}, "notes_on_the_results": {"notes": ["By Löwdin's projections, Al's p orbital along the axis of Vzz holds 0.46 electrons, and the two across it 0.46 each on average. These counts move charge from anions to cations, so they compare only between sites with like neighbours, and to about 0.03 electron. In our tests an imbalance of under 0.2 electron followed the gradient poorly."]}, "run_times": {"this_property": ["r²SCAN single point with electric field gradients (20 atoms, 150 k-points): 9 s on 16 vCPUs (AMD EPYC).", "r²SCAN single point (20 atoms, 150 k-points): 13 s on 16 vCPUs (AMD EPYC).", "Together these used 5.9 vCPU-minutes."]}}